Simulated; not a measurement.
{"formula": "PbCePdS3", "space_group": "P2_1/m", "property": "magnetic ground state among collinear orders", "method": {"name": "r²SCAN", "program": "dft", "known_error": "On compounds of Ce, Yb and the actinides in our tests, it told rightly whether a magnet has a net moment or is an antiferromagnet in 29 of 41, and gave moments to 30 of 43 that have no magnetic order. Its competing phases and elements may have used any of our builds. Put on one zero, their energies agreed within 0.13 meV per atom in nine of ten, but about one magnetic run in fifty ended in another state."}, "notes": ["The moments are spins alone, and a site's is that within a sphere whose radius is about 0.4 of its atom's shortest bond.", "The values with spin–orbit coupling rest on a further run, with no atom moved and the spins started along c. All the others leave it out. A small change in Ce's spin doesn't show that the coupling matters little.", "r²SCAN leaves the 4f electron of trivalent Ce at the Fermi level, which can make an insulator a metal. A partly filled 4f shell has several states in r²SCAN, and a calculation can end in one that is up to 0.1 eV per atom above the lowest.", "r²SCAN can give a metal moments that are too large, or that the real one lacks, and can choose the wrong order.", "The moment on Ce is the spin alone, without the orbital moment, which opposes the spin and is usually larger."], "caution": "Some of these results are doubtful; see the notes after them.", "values": {"magnetic_order": "antiferromagnetic", "kind_of_order_is_decided_in_this_method": true, "net_moment_μB_per_formula_unit": 0.0, "site_moments_μB": {"Ce": [0.85, -0.85]}, "with_spin_orbit": {"sizes_of_spin_moments_μB": {"Ce": 0.84}}, "without_it_on_the_same_k_points": {"sizes_of_spin_moments_μB": {"Ce": 0.85}}, "list_of_orders": [{"order": "the ground state's order (spins opposed in all of the Ce–Ce pairs at 4.17 Å, half at 4.33 Å, half at 7.05 Å and half at 7.10 Å)", "energy_meV_per_magnetic_atom": -100}, {"order": "parallel spins", "energy_meV_per_magnetic_atom": 0}, {"order": "spins opposed in none of the Ce–Ce pairs at 4.17 Å, none at 4.33 Å, none at 7.05 Å and all at 7.10 Å", "energy_meV_per_magnetic_atom": 0.1}, {"order": "spins opposed in none of the Ce–Ce pairs at 4.17 Å, all at 4.33 Å, none at 7.05 Å and all at 7.10 Å", "energy_meV_per_magnetic_atom": 1.2}]}, "structure": {"cell": {"a": 8.178, "b": 4.165, "c": 8.978, "beta": 103.93}, "sites": [["Pb", "2e", 0.1789, 0.25, 0.206], ["Ce", "2e", 0.6815, 0.25, 0.178], ["Pd", "2e", 0.1068, 0.25, 0.524], ["S", "2e", 0.0998, 0.25, 0.8696], ["S", "2e", 0.5652, 0.25, 0.846], ["S", "2e", 0.7768, 0.25, 0.4947]], "relaxed_in": "r²SCAN", "starting_structure": "a calculated one from the Alexandria database"}, "ground_state": {"method": "r²SCAN", "program": "dft", "energy_above_hull_meV_per_atom": 89}, "notes_on_the_results": {"notes": ["By their coarse meshes of k-points, the list's energies can be several meV off.", "Spins are opposed in all of the Ce–Ce pairs at 4.17 Å and in half at 4.33 Å. The spins form (010) layers 2.1 Å apart, two up and two down.", "This is the lowest state found from 16 collinear starts. The list's distances and energies, per Ce, are from rougher runs with fewer k-points, on one structure close to the final one. With the two compared states relaxed and with the full k-points, this state lies 39 meV per Ce below parallel spins. The list leaves out further states, from +1.7 up."]}}